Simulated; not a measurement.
{"formula": "ScPt2Zn2", "space_group": "P2_1/m", "property": "orbital make-up of the electronic states", "method": {"name": "r²SCAN, with Löwdin's projections of the states", "program": "our DFT code", "known_error": "In our tests on 61 crystals, our DFT code and VASP agreed within 0.05 eV on a centre and 1 point on a share nine times in ten, but another choice of orbitals often changes a share by 10 to 60% of itself, and typically moves a centre by 0.1 eV, or by 0.3 for an early metal's d and 0.7 for a metal's p."}, "notes": ["Our DFT code projects the states on free atoms' orbitals, made orthogonal by Löwdin's method, and our own script averages over energy, so counts and shares are approximate.", "A shell's centre is the mean energy of the middle 80% of its filled states, over all its element's atoms, and its marks are the means around their 10% and 90% points. Its count includes its share of the bonds, so a formally empty shell has one too.", "In our tests against measurement (in arXiv:1505.05245 and arXiv:2007.11150), r²SCAN put the d states of Zn and Cd 1.6 to 3.2 eV too high.", "Energies are from the Fermi level, and states are counted down to −12 eV, or −17 for Sc 3d and Zn 3d. A shell may have gaps between its marks, so its centre is a mean and needn't be a level. Weight in a distant band can pull a mark far out, and the centre too.", "Densities of states are of both spins, and are converged to about 5%, except beside narrow peaks and in dips. Those at the Fermi level are averaged over about 0.1 eV, so beside a steep edge they take in its tail.", "The d shell of Sc is wide enough to take in part of the neighbours' states, so its weight in the filled states and at the Fermi level can be too high.", "These states are calculated without spin–orbit coupling, which would split Pt 5d."], "caution": "Some of these results are doubtful; see the notes after them.", "values": {"filled_shells": {"Sc 3d": {"electrons_per_atom": 2.0, "centre_eV": -2.81, "lower_mark_eV": -6.0, "upper_mark_eV": -0.4}, "Pt 5d": {"electrons_per_atom": 9.2, "centre_eV": -3.47, "lower_mark_eV": -5.3, "upper_mark_eV": -1.8}, "Zn 3d": {"electrons_per_atom": 10.0, "centre_eV": -7.56, "lower_mark_eV": -8.0, "upper_mark_eV": -6.9}}, "states_at_the_fermi_level_per_eV_per_atom": 0.38, "mean_states_per_eV_per_atom_in_ranges_from_the_fermi_level": {"−1.5 to 0 eV": 0.4, "−0.3 to 0 eV": 0.36, "0 to 0.3 eV": 0.38, "0 to 1.5 eV": 0.34}, "shares_at_the_fermi_level_percent": {"Sc 3d": 33, "Pt 5d": 20, "Zn 3d": 1, "the rest": 47}, "states_at_the_fermi_level_per_eV_per_atom_of_its_element": {"Sc 3d": 0.62, "Pt 5d": 0.18, "Zn 3d": 0.008}}, "structure": {"cell": {"a": 4.836, "b": 4.588, "c": 7.358, "beta": 108.43}, "sites": [["Sc", "2e", 0.0742, 0.25, 0.2981], ["Pt", "2e", 0.6674, 0.25, 0.4749], ["Pt", "2e", 0.8543, 0.25, 0.8963], ["Zn", "2e", 0.2953, 0.25, 0.7056], ["Zn", "2e", 0.4477, 0.25, 0.0804]], "relaxed_in": "r²SCAN", "starting_structure": "a calculated one from the Alexandria database"}, "ground_state": {"method": "r²SCAN", "program": "our DFT code", "energy_above_hull_meV_per_atom": 50, "magnetic_order": "none"}, "notes_on_the_results": {"notes": ["Within 1.5 eV of the Fermi level the density of states, per eV and atom and averaged over about 0.1 eV, is highest (0.53) at the lower end of that range. Within 1.5 eV of the Fermi level it is lowest (0.24) at +0.90 eV.", "The rest of the states lies in shells that aren't named, such as most elements' outer s, or in no orbital, as between the atoms. At the Fermi level it is so large that the named shells are a poor description. Most metals' empty p shells aren't projected on, so their neighbours' counts and shares take in part of that weight."]}, "run_times": {"this_property": ["Our DFT code, r²SCAN single point with density of states (10 atoms, 320 k-points, 1,960-point k-mesh for the density of states): 35 s on 16 vCPUs (AMD EPYC)."]}}